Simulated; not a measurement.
{"formula": "YPtSb", "space_group": "F-43m", "property": "surface energy and band edges", "of": {"face": "(3 1 1)", "terminations": ["half a plane of Y, with Pt at 0.50 Å beneath it as cut", "half a plane of Y, with Sb at 0.99 Å beneath it as cut"]}, "method": {"name": "r²SCAN on a slab, with HSE06 for the band edges that are marked so", "program": "dft", "known_error": "In our tests on ten faces, ionisation energies were on average 0.4 eV off in HSE06 and 0.8 in r²SCAN, and up to 1.1 and 1.7 too low (MgO), and seven faces' affinities 0.3 and 0.4 eV off on average, and up to 0.9 and 1.2; the surface energy is untested."}, "notes": ["The band edges are the crystal's own, and leave out the face's states in the gap, which either side may hold.", "The cut leaves half of one plane on each side, and a face that ends in a whole plane can have very different values.", "The cut breaks 13.9 Y–Sb (3.29 Å), 8.3 Pt–Sb (2.85 Å) and 8.3 Y–Pt (2.85 Å) bonds per nm², for the two new faces together.", "The slab's two sides differ, so its energy and stress are their means, and any pair of numbers is in the order of the terminations.", "The slab is bare and stoichiometric. A learned potential (PET-OMat) chose its cut and starting positions, from which r²SCAN relaxed it, with its middle held. A reconstruction may have been missed.", "The remaining notes are on the crystal's structure and ground state.", "The ground state's two gaps alone don't show whether spin–orbit coupling has inverted the bands.", "With spin–orbit coupling a gap in r²SCAN is usually too narrow, unless the bands are inverted, so it needn't be nearer the real one than the gap without."], "caution": "Some of these results are doubtful; see the notes after them.", "values": {"mean_surface_energy_J_per_m2": 1.4, "ionisation_energy_eV": [3.47, 3.1], "electron_affinity_eV": [3.02, 2.64], "ionisation_energy_hse06_eV": [3.43, 3.11], "electron_affinity_hse06_eV": [2.64, 2.32], "empty_surface_states_below_conduction_bottom_eV": 0.41, "mean_tensile_surface_stress_averaged_over_directions_N_per_m": 0.3, "outer_atoms_move_out_from_slab_middle_A": [{"Y": -0.2}, {"Y": -0.39}]}, "structure": {"cell": {"a": 6.585}, "sites": [["Y", "4a", 0, 0, 0], ["Pt", "4c", 0.25, 0.25, 0.25], ["Sb", "4b", 0.5, 0.5, 0.5]], "relaxed_in": "r²SCAN", "starting_structure": "a measured one from the Crystallography Open Database", "slab": {"atoms": 66, "thickness_A": 21.8, "surface_cell": {"a": 8.06, "b": 9.31, "gamma": 73.2}}}, "ground_state": {"method": "r²SCAN", "program": "dft", "energy_above_hull_meV_per_atom": 0, "magnetic_order": "none"}, "notes_on_the_results": {"notes": ["The slab has a gap of at most 0.2 eV, because its faces have states of their own or charge passes between them. Moments or a larger reconstruction could widen the gap and lower the energy.", "The values leave out spin–orbit coupling, which takes the crystal's gap from 0.46 to 0.25 eV, and can move both band edges. If it inverts the bands, the real face may have states that cross the gap.", "Another cut of this face gives 1.46 J/m², as the mean of its two sides.", "The remaining notes are on the crystal's structure and ground state.", "Without spin–orbit coupling, a narrow gap in r²SCAN of a compound of Sb, Te, Hg or Tl can be too wide as well as too narrow."]}, "run_times": {"this_property": ["The learned potential PET-OMat, first guess at the structure, which DFT may not use (3 atoms): 8 s on 4 vCPUs (AMD EPYC).", "The learned potential PET-OMat, screening and relaxations of candidate slabs, 4 runs (at most 128 atoms): from 22 s (1 face) to 65 s (8 faces) on 16 vCPUs (AMD EPYC), summing to 2.5 min.", "r²SCAN relaxation in a fixed cell, 13 runs (cell with vacuum): from 14 s (15 atoms, 25 k-points, 5 steps) to 2.2 min (66 atoms, 9 k-points, 4 steps) on 16 vCPUs (AMD EPYC), summing to 12 min.", "r²SCAN single point, 17 runs: from 24 s (48 atoms, 4 k-points, cell with vacuum) to 4.3 min (66 atoms, 42 k-points, cell with vacuum) on 16 vCPUs (AMD EPYC), summing to 24 min.", "r²SCAN single point, 16 runs: from 9 s (3 atoms, 441 k-points) to 90 s (3 atoms, 3,024 k-points) on 4 vCPUs (AMD EPYC), summing to 11 min.", "r²SCAN single point with band energies, 4 runs (cell with vacuum): from 47 s (21 atoms, 49 k-points, bands at 28 k-points) to 4.7 min (66 atoms, 16 k-points, bands at 17 k-points) on 16 vCPUs (AMD EPYC), summing to 8.9 min.", "r²SCAN single point with band energies, 2 runs (3 atoms, bands at 1 k-point): 4 s (7×7×7 k-mesh) and 6 s (6×6×6 k-mesh) on 4 vCPUs (AMD EPYC).", "HSE06 single point (3 atoms, 6×6×6 k-mesh): 8 s on 16 vCPUs (AMD EPYC).", "HSE06 single point, 4 runs (cell with vacuum): from 5.0 min (15 atoms, 16 k-points) to 50 min (30 atoms, 16 k-points) on 16 vCPUs (AMD EPYC), summing to 99 min.", "HSE06 single point (48 atoms, 4 k-points, cell with vacuum): 31 min on 32 vCPUs (AMD EPYC).", "Together these used 56 vCPU-hours.", "These runs were for 6 cuts of its faces together."]}}